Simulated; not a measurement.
{"formula": "Y3RhIn3Ge2", "space_group": "P-62m", "property": "relaxed structure and formation energy", "method": {"name": "r²SCAN", "program": "dft", "known_error": "On alloys and other crystals with few anions or none in our tests, it missed measured formation enthalpies by 0.05 eV per atom and volumes by 1.5% on average. Its competing phases and elements may have used any of our builds. Put on one zero, their energies agreed within 0.13 meV per atom in nine of ten, but about one magnetic run in fifty ended in another state."}, "notes": ["A learned potential took the relaxation's first steps, and DFT finished it. No distortion of lower symmetry was looked for, except any that an order of spins or orbitals brings, so the crystal may be unstable against one.", "The hull is built from a list of measured and predicted phases of these elements, in the same method. Most of those were relaxed by a learned potential and then loosely by DFT, which in a few left the potential's cell as it was.", "In our tests the cohesive energies of 22 transition metals missed by 0.4 eV per atom on average, and a compound carries its elements' errors in proportion.", "The states at the Fermi level are averaged over about 0.1 eV.", "The formation energy is relative to hcp Y (ferromagnetic in r²SCAN, unlike the real metal; the moments lower that metal by about 40 meV per Y atom), fcc Rh, tetragonal In and diamond Ge.", "Our list of phases has no other structure of this formula, so none was compared."], "values": {"formation_energy_eV_per_atom": -0.836, "energy_above_hull_meV_per_atom": 0, "cohesive_energy_eV_per_atom": 4.48, "band_gap_eV": 0.0, "states_at_fermi_level_per_eV_per_atom": 0.25, "unenhanced_sommerfeld_coefficient_mJ_per_K2_per_mol_of_atoms": 0.59, "density_g_per_cm3": 7.24, "volume_Å3_per_atom": 21.89, "magnetic_order": "none", "dimensions_of_bonding": 3, "is_polar": false, "nearest_neighbours_Å": {"Rh–In": 2.78, "In–Ge": 2.81, "Y–Rh": 2.96}, "neighbours": {"Y": "1 Rh at 2.96 Å, 4 Ge at 3.08 Å and 6 In (2 at 3.34 and 4 at 3.36 Å)", "Rh": "6 In at 2.78 Å and 3 Y at 2.96 Å", "In": "2 Rh at 2.78 Å, 2 Ge at 2.81 Å, 2 In at 3.05 Å and 6 Y (2 at 3.34 and 4 at 3.36 Å)", "Ge": "3 In at 2.81 Å and 6 Y at 3.08 Å"}, "shortest_distances_of_other_pairs_Å": {"Y–Y": 3.82}, "lowest_mixture_of_other_formulas": [{"formula": "Y4Rh2InGe4", "space_group": "C2/m", "share_of_atoms": 0.564, "formation_energy_eV_per_atom": -0.969, "structure_is_by_analogy": true}, {"formula": "YIn3", "space_group": "Pm-3m", "share_of_atoms": 0.319, "formation_energy_eV_per_atom": -0.528, "structure_is_from": "the Materials Project"}, {"formula": "Y3RhIn5", "space_group": "P-62m", "share_of_atoms": 0.077, "formation_energy_eV_per_atom": -0.718, "structure_is_by_analogy": true}, {"formula": "Y4Ge3", "space_group": "I-43d", "share_of_atoms": 0.04, "formation_energy_eV_per_atom": -1.013, "structure_is_by_analogy": true}], "energy_above_that_mixture_meV_per_atom": -25}, "structure": {"cell": {"a": 7.268, "c": 4.306}, "sites": [["Y", "3f", 0.4066, 0, 0], ["Rh", "1a", 0, 0, 0], ["In", "3g", 0.7576, 0, 0.5], ["Ge", "2d", "1/3", "2/3", 0.5]], "relaxed_in": "r²SCAN", "before_relaxation": {"source": "a calculated one from the Open Quantum Materials Database", "space_group": "P-62m", "cell": {"a": 7.319, "c": 4.314}, "sites": [["Y", "3f", 0.4064, 0, 0], ["Rh", "1a", 0, 0, 0], ["In", "3g", 0.7568, 0, 0.5], ["Ge", "2d", "1/3", "2/3", 0.5]]}}, "notes_on_the_results": {"notes": ["The relaxed crystal is itself among the listed phases, one from OQMD.", "No lower state came from starting with parallel spins."]}, "run_times": {"relaxation_and_ground_state": ["The learned potential PET-MAD, first guess at the structure, which DFT may not use (9 atoms): 11 s on 4 vCPUs (AMD EPYC).", "r²SCAN single point, 5 runs (9 atoms): from 10 s (200 k-points, light settings) to 24 s (588 k-points) on 4 vCPUs (AMD EPYC), summing to 91 s.", "r²SCAN relaxation (9 atoms, 225 k-points, 4 steps): 18 s on 4 vCPUs (AMD EPYC).", "r²SCAN single point with band energies (9 atoms, 324 k-points, bands at 116 k-points): 13 s on 16 vCPUs (AMD EPYC).", "Together these used 11 vCPU-minutes."]}}